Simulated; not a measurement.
{"formula": "C32H30N10O4S2", "space_group": "P-1", "property": "band gap", "method": {"name": "HSE06, without phonons or spin–orbit coupling, but for the values that name the coupling", "program": "dft", "known_error": ""}, "notes": ["Coordinates of k are in the reciprocal axes of the conventional cell."], "values": {"band_gap_eV": 2.99, "gap_type": "indirect, but nearly direct", "valence_top_at": "zone-boundary point k = (0, 0.5, 0)", "conduction_bottom_at": "zone-boundary point k = (0.5, −0.5, 0)", "least_direct_gap_eV": 3.01, "least_direct_gap_at": "zone-boundary point k = (0.5, −0.5, 0)", "band_gap_with_spin_orbit_eV": 2.99}, "structure": {"cell": {"a": 5.706, "b": 7.642, "c": 18.096, "alpha": 101.28, "beta": 97.68, "gamma": 101.47}, "sites": [["C", "2i", 0.009, 0.139, 0.3731], ["C", "2i", 0.0027, 0.7294, 0.4773], ["C", "2i", 0.0003, 0.7577, 0.917], ["C", "2i", 0.1777, 0.333, 0.9822], ["C", "2i", 0.1878, 0.3359, 0.4879], ["C", "2i", 0.2007, 0.336, 0.0597], ["C", "2i", 0.1892, 0.9349, 0.5971], ["C", "2i", 0.204, 0.8427, 0.0403], ["C", "2i", 0.2, 0.8681, 0.52], ["C", "2i", 0.3076, 0.7382, 0.2623], ["C", "2i", 0.3007, 0.4212, 0.7591], ["C", "2i", 0.3416, 0.5987, 0.2979], ["C", "2i", 0.3312, 0.2789, 0.7931], ["C", "2i", 0.3985, 0.9358, 0.4828], ["C", "2i", 0.4727, 0.802, 0.2179], ["C", "2i", 0.4577, 0.4809, 0.7102], ["H", "2i", 0.004, 0.3277, 0.5829], ["H", "2i", 0.0189, 0.0907, 0.3133], ["H", "2i", 0.0005, 0.7646, 0.8578], ["H", "2i", 0.1561, 0.8015, 0.2696], ["H", "2i", 0.1512, 0.4862, 0.7679], ["H", "2i", 0.2159, 0.549, 0.3332], ["H", "2i", 0.2007, 0.2284, 0.8271], ["H", "2i", 0.3253, 0.4035, 0.9587], ["H", "2i", 0.3395, 0.444, 0.5213], ["H", "2i", 0.3322, 0.0441, 0.6339], ["H", "2i", 0.3645, 0.4074, 0.1005], ["H", "2i", 0.3077, 0.6891, 0.6903], ["H", "2i", 0.3751, 0.8739, 0.4222], ["H", "2i", 0.4573, 0.3417, 0.3584], ["H", "2i", 0.4481, 0.9869, 0.9327], ["O", "2i", 0.2449, 0.0587, 0.2068], ["O", "2i", 0.3125, 0.8777, 0.7969], ["N", "2i", 0.0231, 0.7546, 0.0685], ["N", "2i", 0.1961, 0.2734, 0.4142], ["N", "2i", 0.2032, 0.8477, 0.9665], ["N", "2i", 0.4161, 0.9372, 0.0893], ["N", "2i", 0.4106, 0.6046, 0.6695], ["S", "2i", 0.4514, -0.0036, 0.1839]], "relaxed_in": "r²SCAN+rVV10", "starting_structure": "a measured one from the Crystallography Open Database"}, "ground_state": {"method": "r²SCAN+rVV10", "program": "dft", "energy_above_hull_meV_per_atom": 232, "band_gap_eV": 2.18, "magnetic_order": "none"}, "notes_on_the_results": {"notes": ["Spin–orbit coupling doesn't change the gap in r²SCAN on this structure, and so is taken not to change HSE06's.", "The remaining notes are on the crystal's structure and ground state.", "Its volume ends 5% smaller than in the measured structure from which it began. The calculation leaves out thermal and zero-point expansion."]}, "run_times": {"this_property": ["HSE06 single point with band energies (78 atoms, 12 k-points, bands at 6 k-points): 64 s on 32 vCPUs (Intel Xeon).", "r²SCAN single point, 2 runs (78 atoms): 14 s (18 k-points) and 60 s (60 k-points) on 16 vCPUs (Intel Xeon).", "r²SCAN single point with band energies, 2 runs (78 atoms, 18 k-points): 58 s (bands at 36 k-points) and 63 s (bands at 59 k-points) on 16 vCPUs (Intel Xeon).", "r²SCAN+SOC single point with band energies (78 atoms, 18 k-points, with a search for the band edges over many further k-points): 76 s on 16 vCPUs (Intel Xeon).", "Together these used 1.8 vCPU-hours.", "Of these, the runs added for a study of the band edges with spin–orbit coupling (methods run: r²SCAN, r²SCAN+SOC) used 72 vCPU-minutes.", "A calculation may also rest on runs that weren't added for it."]}}